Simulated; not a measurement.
{"formula": "C13H11Cl3O2S4Zn", "space_group": "P-1", "property": "Bader charges", "method": {"name": "r²SCAN+rVV10, with Bader's analysis of the density", "program": "our DFT code", "known_error": "In our tests on over 100 crystals, our DFT code's and VASP's mean charges of an element differed by 0.01 e in the median, and by about 0.3 e at most, in perchlorates, where our DFT code's match a calculation with all the electrons."}, "notes": ["Sites are numbered by element in the order of the structure's list, and are given only where an element's atoms differ by 0.05 e or more.", "A Bader charge is not an oxidation state: in a salt it's usually smaller, and in an alloy it also counts how the atoms share the space.", "Our own script averages the atoms' charges, and gives any maximum of the density on a bond between two like atoms of a non-metal or metalloid to those atoms."], "caution": "The crystal's structure or ground state is in some doubt; see the notes after the results.", "structure": {"cell": {"a": 8.088, "b": 8.872, "c": 13.657, "alpha": 72.42, "beta": 78.13, "gamma": 75.05}, "sites": [["Zn", "2i", 0.2166, 0.046, 0.2198], ["H", "2i", 0.0185, 0.7263, 0.2274], ["H", "2i", 0.0633, 0.6225, 0.0739], ["H", "2i", 0.0655, 0.3707, 0.5834], ["H", "2i", 0.1884, 0.3634, 0.4604], ["H", "2i", 0.2088, 0.1908, 0.5685], ["H", "2i", 0.2486, 0.7568, 0.7041], ["H", "2i", 0.3499, 0.7065, 0.9993], ["H", "2i", 0.4063, 0.9155, 0.5536], ["H", "2i", 0.3968, 0.7191, 0.1863], ["H", "2i", 0.4378, 0.7715, 0.8678], ["H", "2i", 0.4788, 0.1912, 0.0331], ["C", "2i", 0.0241, 0.7596, 0.4962], ["C", "2i", 0.0272, 0.2638, 0.9246], ["C", "2i", 0.052, 0.2105, 0.8375], ["C", "2i", 0.1121, 0.1829, 0.0119], ["C", "2i", 0.1242, 0.8543, 0.4172], ["C", "2i", 0.1178, 0.2952, 0.5293], ["C", "2i", 0.2155, 0.7819, 0.627], ["C", "2i", 0.2325, 0.0299, 0.0182], ["C", "2i", 0.2615, 0.9098, 0.4401], ["C", "2i", 0.2775, 0.9609, 0.934], ["C", "2i", 0.301, 0.8714, 0.5413], ["C", "2i", 0.4038, 0.8038, 0.9414], ["C", "2i", 0.4531, 0.5948, 0.2245], ["O", "2i", 0.0907, 0.8895, 0.3232], ["O", "2i", 0.3035, 0.952, 0.1015], ["S", "2i", 0.0511, 0.702, 0.6229], ["S", "2i", 0.0695, 0.2695, 0.1143], ["S", "2i", 0.192, 0.0408, 0.8218], ["S", "2i", 0.3801, 0.0268, 0.3411], ["Cl", "2i", 0.3095, 0.4709, 0.2276], ["Cl", "2i", 0.346, 0.4646, 0.8488], ["Cl", "2i", 0.4803, 0.5838, 0.3521]], "relaxed_in": "r²SCAN+rVV10", "starting_structure": "a measured one from the Crystallography Open Database"}, "values": {"mean_charges_e": {"Zn": 1.11, "H": 0.09, "C": 0.04, "O": -1.24, "S": 0.1, "Cl": -0.2}, "charges_of_unlike_sites_e": {"H1": 0.14, "H2": 0.09, "H3": 0.04, "H4": 0.04, "H5": 0.06, "H6": 0.13, "H7": 0.05, "H8": 0.1, "H9": 0.23, "H10": 0.03, "H11": 0.07, "C1": -0.24, "C2": 0.04, "C3": -0.3, "C4": -0.2, "C5": 0.82, "C6": 0.0, "C7": -0.3, "C8": 0.8, "C9": -0.21, "C10": -0.25, "C11": 0.04, "C12": 0.0, "C13": 0.34, "S1": 0.43, "S2": -0.26, "S3": 0.47, "S4": -0.23}, "mean_basin_volumes_Å3": {"Zn": 12.5, "H": 6.4, "C": 9.9, "O": 15.2, "S": 26.8, "Cl": 30.3}}, "ground_state": {"method": "r²SCAN+rVV10", "program": "our DFT code", "energy_above_hull_meV_per_atom": 246, "magnetic_order": "none"}, "notes_on_the_results": {"notes": ["The remaining notes are on the crystal's structure and ground state.", "In our tests on crystals of molecules, so narrow a gap in r²SCAN+rVV10 was typically 25 to 40% narrower than HSE06's, which may itself be too narrow."]}, "run_times": {"this_property": ["Our DFT code, r²SCAN+rVV10 single point with Bader charges (68 atoms, 48 k-points): 86 s on 16 vCPUs (Intel Xeon)."]}}